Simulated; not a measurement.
{"formula": "Y2MgSn", "space_group": "P4/mmm", "property": "Bader charges", "method": {"name": "r²SCAN, with Bader's analysis of the density", "program": "our DFT code", "known_error": "In our tests on over 100 crystals, our DFT code's and VASP's mean charges of an element differed by 0.01 e in the median, and by about 0.3 e at most, in perchlorates, where our DFT code's match a calculation with all the electrons."}, "notes": ["A Bader charge is not an oxidation state: in a salt it's usually smaller, and in an alloy it also counts how the atoms share the space.", "Our own script averages the atoms' charges, and gives any maximum of the density on a bond between two like atoms of a non-metal or metalloid to those atoms.", "Electrons between the atoms, as in an electride, count as an atom's unless the density has a maximum there.", "The values leave out spin–orbit coupling.", "The remaining notes are on the crystal's structure and ground state.", "r²SCAN can give a metal moments that are too large, or that the real one lacks, and can choose the wrong order."], "values": {"mean_charges_e": {"Y": 1.11, "Mg": 0.19, "Sn": -2.41}, "mean_basin_volumes_Å3": {"Y": 20.9, "Mg": 19.1, "Sn": 45.0}}, "structure": {"cell": {"a": 4.892, "c": 4.42}, "sites": [["Y", "2e", 0, 0.5, 0.5], ["Mg", "1a", 0, 0, 0], ["Sn", "1c", 0.5, 0.5, 0]], "relaxed_in": "r²SCAN", "starting_structure": "a calculated one from the Alexandria database"}, "ground_state": {"method": "r²SCAN", "program": "our DFT code", "energy_above_hull_meV_per_atom": 109, "magnetic_order": "antiferromagnetic"}, "run_times": {"this_property": ["Our DFT code, r²SCAN single point with Bader charges (8 atoms, 980 k-points, spin-polarised): 22 s on 16 vCPUs (AMD EPYC)."]}}